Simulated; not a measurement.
{"formula": "Mg3Au2Ga", "space_group": "Immm", "property": "Bader charges", "method": {"name": "r²SCAN, with Bader's analysis of the density", "program": "our DFT code", "known_error": "In our tests on over 100 crystals, our DFT code's and VASP's mean charges of an element differed by 0.01 e in the median, and by about 0.3 e at most, in perchlorates, where our DFT code's match a calculation with all the electrons."}, "notes": ["A Bader charge is not an oxidation state: in a salt it's usually smaller, and in an alloy it also counts how the atoms share the space.", "Our own script averages the atoms' charges, and gives any maximum of the density on a bond between two like atoms of a non-metal or metalloid to those atoms.", "Electrons between the atoms, as in an electride, count as an atom's unless the density has a maximum there.", "The values leave out spin–orbit coupling."], "caution": "The crystal's structure or ground state is in some doubt; see the notes after the results.", "structure": {"cell": {"a": 3.988, "b": 3.969, "c": 14.404}, "sites": [["Mg", "2a", 0, 0, 0], ["Mg", "4j", 0.5, 0, 0.3196], ["Au", "4j", 0.5, 0, 0.1311], ["Ga", "2c", 0.5, 0.5, 0]], "relaxed_in": "r²SCAN", "starting_structure": "a calculated one from the Alexandria database"}, "values": {"mean_charges_e": {"Mg": 1.58, "Au": -2.13, "Ga": -0.47}, "mean_basin_volumes_Å3": {"Mg": 6.5, "Au": 36.2, "Ga": 22.0}}, "ground_state": {"method": "r²SCAN", "program": "our DFT code", "energy_above_hull_meV_per_atom": 52, "magnetic_order": "none"}, "notes_on_the_results": {"notes": ["The remaining notes are on the crystal's structure and ground state.", "Another structure of this formula, one from Alexandria in space group P4/mmm, lies 19 meV per atom below the crystal."]}, "run_times": {"this_property": ["Our DFT code, r²SCAN single point with Bader charges (6 atoms, 800 k-points): 58 s on 4 vCPUs (Intel Xeon)."]}}